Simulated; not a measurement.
{"material": "amorphous Si₇₂Y₂₈ oxynitride with 48% N", "nominal_atomic_percent": {"N": 28.8, "O": 31.2, "Si": 28.8, "Y": 11.2}, "how_its_cells_were_made": "The learned potential PET-MAD-S 1.6 cooled 6 melts of about 102 atoms (starting temperature 3700 to 4100 K) at 82 to 90 K/ps, with its pressure corrected to DFT's, to 45% of their starting temperature, and then to 300 K in a few ps. VASP, in r²SCAN+rVV10 without spin, then relaxed each glass's atoms and volume at 0 K. Springs kept the hot anions from pairing. So fast a quench leaves more disorder than a real glass has, and the composition may really crystallise or unmix.", "cell": "Number 5 of 6. One cell's values scatter about the glass's.", "atoms_in_the_cell": {"N": 30, "O": 33, "Si": 30, "Y": 12}, "structure": {"method": "A learned potential's quench, last relaxed in r²SCAN+rVV10 by our DFT code.", "cubic_cell_side_angstrom": 10.887, "positions_angstrom": {"N": [[2.06, 2.46, 7.74], [9.31, 4.77, 2.93], [0.66, 9.7, 1.88], [8.26, 6.99, 7.24], [8.17, 5.55, 0.48], [4.74, 9.22, 1.94], [4.48, 6.81, 3.49], [3.02, 9.22, 3.73], [8.33, 1.74, 6.81], [10.15, 2.24, 8.55], [2.41, 7.54, 1.57], [1.41, 8.97, 10.03], [9.12, 9.72, 6.46], [6.23, 3.45, 10.72], [10.79, 2.26, 2.97], [5.75, 0.11, 0.52], [5.36, 1.28, 3.55], [1.18, 4.27, 9.59], [0.99, 9.42, 5.25], [3.54, 2.93, 10.25], [6.97, 8.46, 5.16], [1.37, 5.61, 7.06], [5.74, 1.54, 8.59], [1.05, 1.11, 9.8], [9.85, 4.61, 7.4], [7.94, 2.56, 3.83], [7.39, 6.92, 2.82], [8.0, 4.95, 5.48], [5.84, 2.59, 5.97], [10.63, 6.48, 9.36]], "O": [[9.68, 2.85, 0.2], [3.76, 3.51, 2.62], [7.08, 9.56, 2.7], [0.47, 0.24, 7.08], [4.89, 8.41, 10.1], [0.55, 4.2, 4.66], [8.74, 0.65, 2.19], [1.97, 6.29, 4.47], [3.28, 0.94, 2.12], [9.34, 8.7, 3.48], [0.98, 4.61, 1.96], [7.14, 0.32, 5.12], [6.42, 4.6, 3.43], [10.36, 6.46, 5.36], [9.74, 0.66, 4.68], [7.38, 8.74, 0.31], [3.63, 6.01, 10.09], [3.75, 10.34, 5.98], [3.24, 10.77, 8.66], [6.26, 6.1, 9.78], [6.93, 9.12, 7.93], [9.7, 8.82, 9.95], [4.78, 6.77, 7.92], [10.02, 7.01, 1.6], [2.83, 1.75, 4.49], [3.38, 7.81, 5.91], [7.53, 3.6, 8.07], [2.93, 10.26, 0.34], [4.16, 5.28, 5.81], [4.98, 3.94, 8.22], [5.47, 5.67, 1.29], [0.33, 8.54, 7.7], [9.06, 0.49, 10.48]], "Si": [[0.32, 5.21, 8.33], [2.12, 10.52, 9.75], [6.54, 1.84, 4.6], [0.86, 5.55, 5.49], [2.09, 2.8, 9.45], [3.57, 6.49, 4.96], [0.11, 8.14, 9.25], [6.58, 5.05, 0.15], [2.69, 9.2, 5.37], [4.82, 6.94, 9.53], [7.98, 4.27, 3.97], [0.69, 1.51, 8.0], [3.61, 8.1, 2.61], [1.74, 8.92, 0.84], [3.88, 2.06, 3.25], [9.31, 1.6, 3.37], [6.73, 2.25, 7.38], [8.7, 6.14, 2.0], [4.22, 10.77, 1.28], [0.02, 3.93, 3.12], [9.06, 3.12, 7.6], [7.79, 8.36, 3.69], [5.9, 6.03, 2.85], [9.11, 5.83, 6.33], [7.79, 8.54, 6.66], [8.63, 0.36, 5.86], [6.29, 9.46, 1.23], [10.83, 9.63, 6.58], [10.15, 1.62, 10.13], [5.11, 2.92, 9.53]], "Y": [[3.12, 4.79, 1.04], [5.35, 9.92, 4.31], [7.51, 1.76, 0.71], [0.5, 7.88, 3.37], [3.21, 5.16, 8.07], [5.43, 10.19, 9.03], [3.75, 1.56, 6.58], [6.18, 5.26, 6.85], [10.47, 4.93, 0.26], [1.26, 0.37, 3.52], [9.4, 9.63, 1.16], [8.19, 7.33, 9.55]]}}, "density": {"method": "The volume that VASP's r²SCAN+rVV10 gave after the learned potential's quench.", "known_error": "It was 4% from the measured density (root mean square) in 45 oxide glasses and dense films.", "g_per_cm3": 3.68}, "thermal_conductivity": {"method": "Calculated by the harmonic theory of Allen and Feldman, in r²SCAN+rVV10 without spin, by our plane-wave PAW DFT code. That relaxed the cell's atoms again at its volume, to 0.003 eV/Å, and found its force constants by perturbation theory, at 500 eV and Γ. They were interpolated to 4×4×4 wavevectors, with the long-ranged forces of the Born charges. A mode's diffusivity sums its couplings to the others by the heat flux, and we gave that sum's delta function a Gaussian's standard deviation of 1.4 meV, which is four spacings of the lower half of the modes. The modes have Bose–Einstein statistics, and the structure is frozen at every temperature. Anharmonicity, the long free paths of sound waves, any electrons' heat and a film's interfaces are left out.", "known_error": "It usually reads low, and it failed its check on films. For about 55 bulk oxide glasses at room temperature, it gave a median 0.8 of the measured value, and 0.65 to 1.1 for eight in ten. About a quarter of those were measured as diffusivities, which we multiplied by our own heat capacities. For 19 oxide and nitride films the median was 0.8 too, but that range was 0.5 to 1.6, and it predicted the changes between one laboratory's films no better than assuming none. In–Zn and In–Ga–Zn oxides read 0.45 to 0.75, and no oxide of Hf or Zr could be checked. Other temperatures are nearly unchecked, and the cold values can be much lower still, as Si₃N₄'s was at 100 K.", "at_300_k_w_per_m_k": 0.883, "along_x_y_and_z_at_300_k_w_per_m_k": [0.949, 0.814, 0.887], "by_temperature_w_per_m_k": {"100 K": 0.401, "150 K": 0.582, "200 K": 0.713, "250 K": 0.81, "300 K": 0.883, "400 K": 0.982, "500 K": 1.04, "600 K": 1.08}}, "dielectric_response": {"method": "Perturbation theory in r²SCAN+rVV10 by our DFT code, on a shifted 2×2×2 mesh, with the ions' part from the harmonic modes at Γ. One soft mode can dominate that part in a cell.", "known_error": "These weren't themselves checked against measurements. In 356 oxide cells both constants were a median 2% above those of a method in VASP, whose static constant erred by about 25% against measured oxides. That one was 1.6 to 1.8 times too high for five of nine films with much La or Zr, and only 0.4 to 0.6 of the four highest measured constants, those of Nb₂O₅, SrTa₂O₆, LaLuO₃ and a bismuth borate.", "electronic_dielectric_constant": 3.68, "static_dielectric_constant": 15.0, "mean_born_charges_e": {"N": -2.41, "O": -2.06, "Si": 3.19, "Y": 3.73}}, "run_times": ["r²SCAN+rVV10 relaxation, perturbation theory with a field and Allen–Feldman sums in our DFT code (105 atoms): 612 s on 16 vCPUs (AMD EPYC)."]}